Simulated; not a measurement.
{"property": "core-level binding energies and their shifts (XPS)", "surface": "bare Ta(110)", "species": "SiHMe3 (trimethylsilane), after a reaction on the surface. It is split into C3H9Si (bonded to the surface's Ta) and H (bonded to the surface's Ta). Within the adsorbate 1 Si–H bond opened.", "structure_from": "r²SCAN+rVV10 in our DFT code relaxed it, after a search with a learned potential. That search was for the whole adsorbate and met this product on the way, so other products may lie lower, and the barrier to it wasn't calculated. In that functional it lies at -2.54 eV from the clean slab and the free adsorbate.", "series": ["Core levels of the products of the adsorption of trimethylsilyl compounds, Me3SiX, on bare Ta(110), changing the group X", "Core levels of the products of the adsorption of SiHMe3 on the close-packed faces of bare metals, changing the metal"], "slab": "The slab was cut from the bulk crystal, with 4 atomic layers. The lowest 2 are held at the bulk's places. Here its cell has 64 Ta, Si, 10 H and 3 C in all, on 1.23 nm², which makes 0.81 of the added species per nm².", "definition": "A binding energy is the energy that takes one electron out of that atom's core shell, with the other electrons relaxed and the nuclei held, as in the main line of an X-ray photoelectron spectrum (XPS). It counts from the Fermi level. For a shift from a gas, the clean face's work function is added. A shift is this line less the other, so that a positive one is a higher binding energy. Its initial-state part is the change in the depth of the shell's Kohn–Sham level without a hole, and its final-state part is the rest, which is negative where the hole is better screened. Satellites, multiplets and vibrations are left out.", "method": "Plane-wave PAW DFT in VASP 6.6.1, in r²SCAN, RPBE and PBEsol, all on that one structure, with a cutoff of 450 eV, real-space projectors, Gaussian smearing of 0.15 eV, a shifted 3×3 mesh, and the Coulomb kernel cut off across the vacuum. The PAW files are Ta_pv, Si_GW, H and C. Each energy is the difference of two self-consistent total energies, with and without the hole (ΔSCF). The hole is spherical and has no spin, and the rest of the core is frozen. The runs have no spin. The electron goes to the Fermi level. Our own classical correction, for a charge and its mirror image with the calculated dipole, takes out the repulsion of the hole's periodic images. Charges are Bader's, from critic2, and count the hole's own. They're only a rough guide to a shift, since a hole makes its atom's basin swell, and the border between two atoms of one element moves easily. So a species' gain of Bader electrons overstates what the hole draws from the slab, most of all where its atom is bonded to the surface. A bond here is a distance within about 0.4 Å of the sum of two covalent radii. For H that is 0.3 Å, so a line's fragment may be named without an H that bridges to the surface.", "scale": "The calculation gives only differences, so each functional is made to match one measured line of each element, which no shift depends on: Si 2p3/2 at 107.1 eV in SiH4 gas (our estimate from the 107.3 eV that Ozaki et al., 2016 give for Si 2p, which we take for the doublet's centre); C 1s at 290.84 eV in CH4 gas (as given by Wang and Chong, 2025); Ta 4f7/2 at 21.6 eV from the Fermi level in tantalum (as given by the X-Ray Data Booklet).", "known_errors": "Our lab check was on faces of metals, clean and with atoms or small molecules. r²SCAN missed 19 measured shifts of the substrate's own top atoms by 0.07 eV on average, or 20% of their mean size (RPBE by 0.06 eV and PBEsol by 0.06 eV), and by 0.1 at most, and had the right sign in 15 of the 15 of 0.2 eV or more. It missed 34 binding energies by 0.20 eV on average, or 0.05% (RPBE by 0.26 eV and PBEsol by 0.27 eV), and by 0.7 at most. In a change of those from one species or surface to another it missed by 0.29 eV, or 23% of the changes' mean size. That met our own marks. It had no case like this one, with such a species on this sort of substrate, so these values' errors may be larger. On the molecules by which we chose the PAW files, r²SCAN's shifts differed on average from those of all-electron PySCF, whose whole core relaxes, by 0.18 eV for Si (7%; 6 molecules; 0.11 eV in the final-state part alone), 0.05 eV for C (1%; 10 molecules; 0.03 eV in the final-state part alone) and 0.19 eV for Ta (6%; 3 molecules; 0.07 eV in the final-state part alone). In tests on Al, Cu or Ru, a line moved by 0.02 eV on average and 0.07 at most with the holes twice as far apart, at the same coverage (6 holes, in PBEsol); by 0.01 eV on average and 0.02 at most with a finer k-mesh (6 holes, in PBEsol); by 0.04 eV on average and 0.14 at most with a cutoff of 600 eV and exact projectors (6 holes, in r²SCAN). At the top of a tall species the holes' distance moved one by 0.11 eV. No thicker slab of a metal was tested. No shift of a surface species from a free molecule was checked against measurements, and such a one also has the error of the face's vacuum level. The lines are for this coverage, and include the field of the species in the other cells. In three PBEsol tests outside metals, a quarter of the coverage moved a line by 0.14 to 0.37 eV, or 14 to 27% of the species' change to the vacuum level. A line also depends on its structure: bonds 0.02 Å shorter moved one molecule's Hf 4f by 0.22 eV.", "substrate": {"about": "Its own lines are of a hole in a supercell of 64 atoms of the bulk crystal, at the slab's calculated lattice. The scales' crystals have lattices of their own, so even a pure metal's line can differ a little from the one that sets its scale.", "binding_energy_eV": {"Ta 4f7/2": {"r²SCAN": 21.57, "RPBE": 21.57, "PBEsol": 21.57}}, "clean_face's_work_function_eV": {"r²SCAN": 4.89, "RPBE": 4.66, "PBEsol": 4.88}, "work_function_with_the_species_in_r²SCAN_eV": 4.09}, "lines": [{"line": "Si 2p3/2", "atom": "Si1", "which_is": "Si in C3H9Si, bonded to 3 C, and to 3 Ta of the surface", "atoms_like_it_with_itself": 1, "bond_lengths_ang": {"C": [1.89, 1.93, 1.93], "surface Ta": [2.75, 2.78, 2.78]}, "height_over_the_clean_face's_outermost_heavy_atom_ang": 2.3, "binding_energy_eV": {"r²SCAN": 99.79, "RPBE": 99.85, "PBEsol": 99.89}, "shifts": [{"from": "free SiHMe3's Si bonded to H and 3 C", "eV": {"r²SCAN": -1.29, "RPBE": -1.41, "PBEsol": -1.23}, "initial-state_part_in_r²SCAN_eV": 1.59, "final-state_part_in_r²SCAN_eV": -2.88}], "in_r²SCAN": {"bader_charge_without_and_with_the_hole_e": [1.55, 0.74], "species'_gain_of_bader_electrons_with_the_hole": 0.8, "correction_for_the_hole's_images_already_included_eV": -0.01}}, {"line": "C 1s", "atom": "C2", "which_is": "C in C3H9Si, bonded to 3 H and Si, and to Ta of the surface", "atoms_like_it_with_itself": 2, "bond_lengths_ang": {"H": [1.09, 1.09, 1.12], "Si": [1.93], "surface Ta": [2.66]}, "height_over_the_clean_face's_outermost_heavy_atom_ang": 2.8, "binding_energy_eV": {"r²SCAN": 283.89, "RPBE": 283.94, "PBEsol": 283.97}, "shifts": [{"from": "free SiHMe3's C bonded to 3 H and Si", "eV": {"r²SCAN": -1.14, "RPBE": -1.3, "PBEsol": -1.14}, "initial-state_part_in_r²SCAN_eV": 1.84, "final-state_part_in_r²SCAN_eV": -2.98}], "in_r²SCAN": {"bader_charge_without_and_with_the_hole_e": [-0.74, -1.41], "species'_gain_of_bader_electrons_with_the_hole": 0.57, "range_of_the_like_atoms'_initial-state_shifts_from_this_one_eV": [0.0, 0.05], "correction_for_the_hole's_images_already_included_eV": -0.02}}, {"line": "C 1s", "atom": "C3", "which_is": "C in C3H9Si, bonded to 3 H and Si", "atoms_like_it_with_itself": 1, "bond_lengths_ang": {"H": [1.09, 1.09, 1.1], "Si": [1.89]}, "height_over_the_clean_face's_outermost_heavy_atom_ang": 3.6, "binding_energy_eV": {"r²SCAN": 283.83, "RPBE": 283.89, "PBEsol": 283.88}, "shifts": [{"from": "free SiHMe3's C bonded to 3 H and Si", "eV": {"r²SCAN": -1.21, "RPBE": -1.35, "PBEsol": -1.23}, "initial-state_part_in_r²SCAN_eV": 1.11, "final-state_part_in_r²SCAN_eV": -2.32}], "in_r²SCAN": {"bader_charge_without_and_with_the_hole_e": [-0.74, -1.41], "species'_gain_of_bader_electrons_with_the_hole": 0.53, "correction_for_the_hole's_images_already_included_eV": -0.06}}, {"line": "Ta 4f7/2", "atom": "Ta4", "which_is": "surface Ta bonded to 2 H and 10 Ta, and to C and Si of the species", "atoms_like_it_with_itself": 1, "bond_lengths_ang": {"H": [2.03, 2.17], "Ta": "2.82 to 3.39", "species C": [2.63], "species Si": [2.78]}, "height_over_the_clean_face's_outermost_heavy_atom_ang": 0.2, "binding_energy_eV": {"r²SCAN": 22.28, "RPBE": 22.25, "PBEsol": 22.24}, "shifts": [{"from": "the substrate's own line", "eV": {"r²SCAN": 0.71, "RPBE": 0.68, "PBEsol": 0.67}, "initial-state_part_in_r²SCAN_eV": 0.78, "final-state_part_in_r²SCAN_eV": -0.07}], "in_r²SCAN": {"bader_charge_without_and_with_the_hole_e": [0.37, -0.34], "correction_for_the_hole's_images_already_included_eV": 0.0}}, {"line": "Ta 4f7/2", "atom": "Ta5", "which_is": "surface Ta bonded to H and 10 Ta", "atoms_like_it_with_itself": 2, "bond_lengths_ang": {"H": [1.98], "Ta": "2.77 to 3.29"}, "height_over_the_clean_face's_outermost_heavy_atom_ang": 0.0, "binding_energy_eV": {"r²SCAN": 21.94, "RPBE": 21.92, "PBEsol": 21.92}, "shifts": [{"from": "the substrate's own line", "eV": {"r²SCAN": 0.38, "RPBE": 0.35, "PBEsol": 0.35}, "initial-state_part_in_r²SCAN_eV": 0.47, "final-state_part_in_r²SCAN_eV": -0.09}], "in_r²SCAN": {"bader_charge_without_and_with_the_hole_e": [0.1, -0.6], "range_of_the_like_atoms'_initial-state_shifts_from_this_one_eV": [0.0, 0.1], "correction_for_the_hole's_images_already_included_eV": 0.0}}, {"line": "Ta 4f7/2", "atom": "Ta6", "which_is": "surface Ta bonded to H and 10 Ta, and to C and Si of the species", "atoms_like_it_with_itself": 1, "bond_lengths_ang": {"H": [2.17], "Ta": "2.82 to 3.35", "species C": [2.66], "species Si": [2.78]}, "height_over_the_clean_face's_outermost_heavy_atom_ang": 0.2, "binding_energy_eV": {"r²SCAN": 22.1, "RPBE": 22.08, "PBEsol": 22.08}, "shifts": [{"from": "the substrate's own line", "eV": {"r²SCAN": 0.54, "RPBE": 0.51, "PBEsol": 0.52}, "initial-state_part_in_r²SCAN_eV": 0.63, "final-state_part_in_r²SCAN_eV": -0.09}], "in_r²SCAN": {"bader_charge_without_and_with_the_hole_e": [0.17, -0.55], "correction_for_the_hole's_images_already_included_eV": 0.0}}, {"line": "Ta 4f7/2", "atom": "Ta7", "which_is": "surface Ta bonded to 10 Ta, and to Si of the species", "atoms_like_it_with_itself": 1, "bond_lengths_ang": {"Ta": "2.78 to 3.30", "species Si": [2.75]}, "height_over_the_clean_face's_outermost_heavy_atom_ang": 0.0, "binding_energy_eV": {"r²SCAN": 21.91, "RPBE": 21.88, "PBEsol": 21.89}, "shifts": [{"from": "the substrate's own line", "eV": {"r²SCAN": 0.34, "RPBE": 0.32, "PBEsol": 0.32}, "initial-state_part_in_r²SCAN_eV": 0.41, "final-state_part_in_r²SCAN_eV": -0.07}], "in_r²SCAN": {"bader_charge_without_and_with_the_hole_e": [0.09, -0.67], "correction_for_the_hole's_images_already_included_eV": 0.0}}], "agreement_of_the_functionals": {"shifts_whose_sign_they_agree_on": 7, "shifts_whose_sign_they_disagree_on": 0, "their_mean_span": "0.09 eV, or 11% of the shifts' mean size"}, "clean_face's_top_atoms'_binding_energies_in_r²SCAN_eV": ["Ta bonded to 10 Ta, 0.0 Å deep: 21.91", "Ta bonded to 14 Ta, 2.2 Å deep: 21.58"], "structure": {"about": "In Å, with z along the outward normal. The atoms with lines are numbered, and the rest of the species and the slab's nearest atoms follow.", "cell_ang": [[11.41, 0.0, 0.0], [-3.803, 10.757, 0.0], [0.0, 0.0, 22.0]], "atoms": ["Si1 0.00 0.00 0.00", "C2 0.09 1.85 0.53", "C3 1.11 -0.86 1.27", "Ta4 -1.60 -0.96 -2.06", "Ta5 -0.62 -3.63 -2.31", "Ta6 0.33 1.77 -2.12", "Ta7 1.22 -0.90 -2.29", "H 0.11 2.72 -0.19", "H 0.99 1.99 1.12", "H -0.79 2.07 1.14", "H 2.15 -0.55 1.15", "H 1.06 -1.94 1.16", "H 0.77 -0.60 2.28", "C -1.77 -0.56 0.53", "H -2.63 -0.70 -0.18", "H -1.71 -1.49 1.10", "H -2.16 0.22 1.18", "H -2.00 -2.75 -1.19", "Ta 0.31 -2.28 -4.54", "Ta -1.59 -4.96 -4.54", "Ta 2.20 0.43 -4.53", "Ta 0.30 -6.29 -2.27", "Ta 3.16 1.77 -2.30", "Ta -4.52 -0.88 -2.31", "Ta -0.65 4.47 -2.31", "Ta -3.49 -3.60 -2.28", "Ta 2.26 -3.63 -2.29", "Ta 4.10 -0.95 -2.29", "Ta -0.64 0.40 -4.49", "Ta 1.26 3.10 -4.52", "Ta -2.53 -2.26 -4.51", "Ta -2.61 1.81 -2.32", "Ta 1.27 -4.97 -4.53", "Ta 3.16 -2.27 -4.53", "Ta -2.54 -6.30 -2.30", "Ta 2.23 4.46 -2.32", "Ta -1.58 3.10 -4.52", "Ta -3.49 0.42 -4.52"]}, "run_times": ["the ground state of a slab in VASP, in PBEsol and then RPBE and then r²SCAN (78 atoms): 1,444 s on 16 vCPUs (AMD EPYC).", "a core hole of a slab in VASP, in PBEsol and then RPBE and then r²SCAN, 7 runs (78 atoms): 2,137 to 3,074 s each on 16 vCPUs (AMD EPYC, Intel Xeon)."]}